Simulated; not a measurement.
{"formula": "Sr2AcPaP4", "space_group": "P2/m", "property": "band gap", "method": {"name": "HSE06, without phonons or spin–orbit coupling, but for the values that name the coupling", "program": "dft", "known_error": "In our three tests on gaps that end in an empty f level, HSE06 without spin–orbit coupling lay 0 to 1.1 eV above the measured optical gap."}, "notes": ["The change that spin–orbit coupling makes to the gap is from HSE06 made self-consistent with it.", "Coordinates of k are in the reciprocal axes of the conventional cell.", "The remaining notes are on the crystal's structure and ground state.", "Few compounds of Pa have been made, so a missing competing phase is likelier than usual."], "structure": {"cell": {"a": 7.412, "b": 4.285, "c": 7.444, "beta": 109.36}, "sites": [["Sr", "1a", 0, 0, 0], ["Sr", "1f", 0, 0.5, 0.5], ["Ac", "1e", 0.5, 0.5, 0], ["Pa", "1g", 0.5, 0, 0.5], ["P", "2m", 0.2728, 0, 0.7289], ["P", "2n", 0.2805, 0.5, 0.2811]], "relaxed_in": "r²SCAN+rVV10", "starting_structure": "a calculated one from the Alexandria database"}, "values": {"band_gap_eV": 0.73, "gap_type": "indirect", "valence_top_at": "zone-boundary point k = (0.5, 0, −0.5)", "conduction_bottom_at": "Γ", "least_direct_gap_eV": 0.91, "least_direct_gap_at": "Γ", "band_gap_with_spin_orbit_eV": 0.71, "least_direct_gap_with_spin_orbit_eV": 0.82}, "ground_state": {"method": "r²SCAN+rVV10", "program": "dft", "energy_above_hull_meV_per_atom": 42, "band_gap_eV": 0.53, "band_gap_with_spin_orbit_eV": 0.5, "magnetic_order": "none"}, "notes_on_the_results": {"notes": ["The coupling changes the ground state's gap by at most a third, and on average narrows its direct gaps by under a third of the least one, so the bands are taken not to be inverted by it."]}, "run_times": {"this_property": ["HSE06 single point with band energies, 2 runs (8 atoms): 4.7 min (80 k-points, bands at 5 k-points) and 5.5 min (45 k-points, bands at 7 k-points) on 16 vCPUs (Intel Xeon).", "HSE06+SOC single point with band energies (8 atoms, 45 k-points, bands at 1 k-point): 4.3 min on 32 vCPUs (AMD EPYC).", "Together these used 5.0 vCPU-hours."]}}